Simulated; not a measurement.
{"material": "CaSi₂ on 6H-SiC(0001)", "family": "contacts to silicon carbide", "design": {"semiconductor": "6H-SiC", "face": "(0001)", "contact": "CaSi2"}, "name": "CaSi₂ on 6H-SiC(0001)", "semiconductor": "6H-SiC", "semiconductor_face": "(0001)", "contact": "CaSi2", "contact_structure": "CaSi₂ type", "contact_space_group": "R-3m", "spin": "none, so any magnetic order is left out", "terminating_element": null, "segregated_element": null, "method": "Periodic cells of alternating semiconductor and contact, each with two interfaces and its own orientation of the contact, which takes the strain. The learned potential PET-MAD chose each cell's endings and arrangement. Our DFT code then relaxed all but the semiconductor's middle in r²SCAN (PAW, 480 eV). A barrier joins r²SCAN's Fermi level to the bulk's HSE06 band edges through the electrostatic potential in that middle, with spin–orbit coupling in the valence edge. It is the named face's, and the interface energy is the mean of that face's and the opposite one's. The interface energy is against the bulk semiconductor and the strained contact, whose strain energy is the learned potential's, at the chemical potentials given, which are in the middle of any range that is left free, and against the pure element for any added atoms. That with no reservoir has each cell at the potentials that favour it least, of those that the two crystals allow. A relaxation has settled once its forces are under 0.12 eV/Å and the next step promises under 0.03 eV, or once they are under 0.35 eV/Å and two steps have gained under 0.03 eV.", "check_against_measurements": {"summary": "This method failed its comparison with measurements on such contacts. Against 8 published barriers of cleanly laid or reacted contacts on bare 6H-SiC, it was 0.39 eV off (root mean square), and 0.18 eV too high on average. Seven more, on oxygen-covered 3C-SiC, were 0.71 eV too low. Over all 15, the difference between two contacts was 0.51 eV off, which is worse than the 0.41 eV of predicting none, and had the right sign in only 12 of 23 pairs that differ by 0.2 eV or more. Most compounds, and interface energies, are unchecked. The calculated gaps are 0.11 to 0.14 eV under the measured ones in Hara's thesis (Kyoto University). So these values are this method's, and aren't known to be a real contact's.", "properties": {}}, "notes": ["with one cell, the barrier is that of the arrangement found, and another search could give a different one", "on this polar face the barrier is rough, as the potential's slope in the semiconductor's middle is followed in a straight line to the face", "every interface is clean and at 0 K; the search lets the outer 3 to 4 Å of each crystal mix, which for a reactive metal can take up most or all of the contact, as that may be only 11 Å thick", "the search is short and can miss the lowest arrangement, and the barriers have no image lowering or band bending", "the k-mesh is shifted to leave out the zone's centre, so states at a band's very edge aren't sampled; a negative barrier means that the Fermi level lies in the band, and its size is rough", "VASP supplied the band edges' small steps from the k-mesh to the true extrema, and the spin–orbit shift", "the search could add or remove outer atoms, so the element that meets the contact needn't be the one that usually ends this face"], "electron_barrier_eV": 0.75, "hole_barrier_eV": 2.16, "hse06_band_gap_eV": 2.91, "interface_energy_J_per_m2": 1.46, "interface_energy_with_no_reservoir_J_per_m2": 1.59, "values_are": "means over the cells", "cells_without_a_result": 0, "barrier_standard_error_eV": 0.27, "barrier_standard_error_is": "from the 0.27 eV by which such a contact's cells usually scatter", "chemical_potentials_against_the_elements_eV": {"Si": -0.32, "C": -0.39, "Ca": -0.65}, "cells": [{"contact_face": "(0001)", "contact_strains_percent": [5.2, 5.2], "area_angstrom2": 57.4, "formula": "C63Ca17Si94", "electron_barrier_eV": 0.75, "hole_barrier_eV": 2.16, "interface_energy_J_per_m2": 1.46, "rough_electron_barrier_at_the_opposite_face_eV": 2.65, "k_mesh": [4, 4, 1], "largest_force_eV_per_angstrom": 0.092, "relaxation_settled": true, "thickest_mixed_layer_angstrom": 0.0, "contact_atoms": 48, "contact_atoms_over_3.6_angstrom_from_the_semiconductors": 37, "structure_from_the_learned_potential": {"lattice_angstrom": [[-1.538, 7.993, 0.0], [-6.153, -5.329, 0.0], [2.308, 3.99, 42.26]], "species": ["Si", "Si", "Si", "Si", "Si", "Si", "Si", "Si", "Ca", "Ca", "Ca", "Ca", "Ca", "C", "C", "C", "C", "C", "C", "C", "Si", "Si", "Si", "Si", "Si", "Si", "Si", "C", "C", "C", "C", "C", "C", "C", "Si", "Si", "Si", "Si", "Si", "Si", "Si", "C", "C", "C", "C", "C", "C", "C", "Si", "Si", "Si", "Si", "Si", "Si", "Si", "C", "C", "C", "C", "C", "C", "C", "Si", "Si", "Si", "Si", "Si", "Si", "Si", "C", "C", "C", "C", "C", "C", "C", "Si", "Si", "Si", "Si", "Si", "Si", "Si", "C", "C", "C", "C", "C", "C", "C", "Si", "Si", "Si", "Si", "Si", "Si", "Si", "C", "C", "C", "C", "C", "C", "C", "Si", "Si", "Si", "Si", "Si", "Si", "Si", "C", "C", "C", "C", "C", "C", "C", "Si", "Si", "Si", "Si", "Si", "Si", "Si", "C", "C", "C", "C", "C", "C", "C", "Si", "Si", "Si", "Si", "Si", "Si", "Si", "Si", "Si", "Si", "Si", "Si", "Si", "Si", "Ca", "Ca", "Ca", "Ca", "Si", "Si", "Si", "Si", "Si", "Si", "Si", "Si", "Ca", "Ca", "Ca", "Ca", "Si", "Si", "Si", "Si", "Si", "Si", "Si", "Si", "Ca", "Ca", "Ca", "Ca"], "cartesian_positions_angstrom": [[-7.698, 2.665, -15.407], [-3.086, -2.644, -15.314], [-6.91, -1.34, -15.31], [-3.87, 1.32, -15.31], [-3.082, 3.555, -14.547], [-2.26, -0.415, -14.418], [-6.211, 0.921, -14.418], [-5.389, -3.17, -14.417], [-4.617, -0.886, -12.445], [-4.662, 2.511, -12.202], [-1.387, 2.709, -12.203], [-3.193, 5.442, -12.202], [-0.005, 0.001, -12.185], [-3.078, 3.552, -10.469], [-1.506, 0.918, -10.415], [-1.583, 6.23, -10.414], [-6.146, 3.508, -10.415], [-4.611, 0.858, -10.399], [-6.133, -1.757, -10.398], [-3.106, -1.767, -10.398], [-3.065, 1.751, -9.806], [-1.527, 4.464, -9.805], [-4.644, 4.44, -9.806], [-6.166, 1.725, -9.78], [-1.578, -0.854, -9.78], [-6.107, -3.537, -9.78], [-4.617, -0.889, -9.726], [-1.544, 4.44, -7.881], [-3.075, 1.78, -7.881], [-4.614, 4.436, -7.881], [-6.159, 1.767, -7.865], [-1.546, -0.881, -7.865], [-6.145, -3.552, -7.864], [-4.616, -0.889, -7.831], [-4.617, 2.66, -7.258], [-3.081, 5.329, -7.258], [-1.537, 2.665, -7.258], [-6.155, -5.33, -7.25], [-4.61, -2.67, -7.237], [-6.162, -0.004, -7.237], [-3.077, 0.008, -7.237], [-4.614, -2.667, -5.337], [-6.158, -0.001, -5.337], [-3.077, 0.003, -5.337], [-4.616, 2.664, -5.348], [-0.001, -0.0, -5.344], [-1.539, 2.665, -5.348], [-3.079, 5.329, -5.348], [-6.155, -3.553, -4.727], [-1.541, 4.44, -4.727], [-4.616, -0.888, -4.725], [-6.154, 1.777, -4.727], [-1.539, -0.889, -4.727], [-3.077, 1.778, -4.727], [-4.614, 4.439, -4.727], [-6.153, -3.553, -2.831], [-1.538, 4.441, -2.831], [-4.615, -0.888, -2.831], [-6.153, 1.776, -2.831], [-1.538, -0.888, -2.831], [-3.077, 1.776, -2.831], [-4.615, 4.441, -2.831], [-1.538, 0.888, -2.204], [-3.077, 3.553, -2.204], [-6.153, -1.776, -2.204], [-1.538, 6.217, -2.204], [-3.077, -1.776, -2.204], [-4.615, 0.888, -2.204], [-6.153, 3.553, -2.204], [-1.538, 0.888, -0.317], [-3.077, 3.553, -0.317], [-6.153, -1.776, -0.317], [-1.538, 6.217, -0.317], [-3.077, -1.776, -0.317], [-4.615, 0.888, -0.317], [-6.153, 3.553, -0.317], [-4.615, -2.664, 0.314], [-6.153, 0.0, 0.314], [-3.077, 0.0, 0.314], [-4.615, 2.664, 0.314], [0.0, 0.0, 0.314], [-1.538, 2.664, 0.314], [-3.077, 5.329, 0.314], [-4.615, -2.664, 2.206], [-6.153, 0.0, 2.206], [-3.077, 0.0, 2.206], [-4.615, 2.664, 2.206], [0.0, 0.0, 2.206], [-1.538, 2.664, 2.206], [-3.077, 5.329, 2.206], [-1.538, 0.888, 2.831], [-3.077, 3.553, 2.831], [-6.153, -1.776, 2.831], [-1.538, 6.217, 2.831], [-3.077, -1.776, 2.831], [-4.615, 0.888, 2.831], [-6.153, 3.553, 2.831], [-1.54, 0.893, 4.721], [-3.077, 3.556, 4.728], [-6.153, -1.776, 4.719], [-1.534, 6.216, 4.721], [-3.08, -1.78, 4.721], [-4.612, 0.887, 4.728], [-6.156, 3.551, 4.727], [-6.156, -3.547, 5.347], [-1.533, 4.441, 5.347], [-4.618, -0.892, 5.346], [-6.149, 1.773, 5.352], [-1.538, -0.888, 5.326], [-3.076, 1.782, 5.352], [-4.62, 4.439, 5.351], [-1.539, -0.886, 7.203], [-6.162, -3.539, 7.243], [-1.526, 4.444, 7.244], [-4.621, -0.898, 7.244], [-6.149, 1.776, 7.253], [-4.62, 4.44, 7.253], [-3.077, 1.784, 7.254], [-3.076, -0.011, 7.832], [-3.067, 5.337, 7.832], [-0.011, 0.008, 7.831], [-4.616, 2.667, 7.89], [-1.541, 2.678, 7.89], [-6.143, -0.001, 7.889], [-4.624, -2.671, 7.889], [-0.024, 0.02, 9.705], [-3.081, -0.027, 9.708], [-3.052, 5.342, 9.707], [-1.556, 2.692, 9.82], [-6.124, 0.002, 9.819], [-4.631, -2.69, 9.819], [-4.617, 2.666, 9.83], [-1.537, -0.886, 10.337], [-3.082, 1.724, 10.38], [-6.2, 1.808, 10.38], [-4.568, 4.467, 10.381], [-1.535, 4.494, 10.442], [-4.575, -0.916, 10.442], [-6.2, -3.571, 10.442], [-6.798, 1.989, 12.651], [-2.941, 1.109, 12.652], [-4.101, 4.89, 12.654], [-0.44, 1.4, 12.816], [-4.071, -1.085, 12.817], [-1.639, 5.006, 12.819], [-4.617, 2.663, 13.562], [-1.542, -0.889, 14.768], [-4.633, -3.425, 15.034], [-5.487, 0.364, 15.035], [-2.193, 3.057, 15.036], [-3.062, 0.846, 17.104], [-6.156, -1.779, 17.171], [-3.824, 4.916, 17.105], [-6.968, 2.222, 17.103], [-4.602, -3.56, 18.068], [-1.539, -0.891, 18.065], [-5.388, 0.456, 18.068], [-2.318, 3.096, 18.068], [-3.083, 0.883, 20.175], [-6.157, -1.782, 20.195], [-3.846, 4.88, 20.175], [-6.926, 2.219, 20.174], [-3.845, -1.34, 22.117], [-0.772, 1.32, 22.121], [-4.619, 2.659, 22.122], [-1.538, 5.325, 22.121], [-4.62, -3.553, 22.874], [-1.547, -0.899, 22.874], [-5.381, 0.434, 22.874], [-2.31, 3.102, 22.866], [-6.929, 2.217, 24.757], [-3.847, 4.863, 24.794], [-6.179, -1.775, 24.794], [-3.07, 0.898, 24.794]]}, "structure_relaxed_in_r2scan": {"lattice_angstrom": [[-1.538, 7.993, 0.0], [-6.153, -5.329, 0.0], [2.294, 3.95, 42.326]], "species": ["Si", "Si", "Si", "Si", "Si", "Si", "Si", "Si", "Ca", "Ca", "Ca", "Ca", "Ca", "C", "C", "C", "C", "C", "C", "C", "Si", "Si", "Si", "Si", "Si", "Si", "Si", "C", "C", "C", "C", "C", "C", "C", "Si", "Si", "Si", "Si", "Si", "Si", "Si", "C", "C", "C", "C", "C", "C", "C", "Si", "Si", "Si", "Si", "Si", "Si", "Si", "C", "C", "C", "C", "C", "C", "C", "Si", "Si", "Si", "Si", "Si", "Si", "Si", "C", "C", "C", "C", "C", "C", "C", "Si", "Si", "Si", "Si", "Si", "Si", "Si", "C", "C", "C", "C", "C", "C", "C", "Si", "Si", "Si", "Si", "Si", "Si", "Si", "C", "C", "C", "C", "C", "C", "C", "Si", "Si", "Si", "Si", "Si", "Si", "Si", "C", "C", "C", "C", "C", "C", "C", "Si", "Si", "Si", "Si", "Si", "Si", "Si", "C", "C", "C", "C", "C", "C", "C", "Si", "Si", "Si", "Si", "Si", "Si", "Si", "Si", "Si", "Si", "Si", "Si", "Si", "Si", "Ca", "Ca", "Ca", "Ca", "Si", "Si", "Si", "Si", "Si", "Si", "Si", "Si", "Ca", "Ca", "Ca", "Ca", "Si", "Si", "Si", "Si", "Si", "Si", "Si", "Si", "Ca", "Ca", "Ca", "Ca"], "cartesian_positions_angstrom": [[-7.703, 2.653, -15.409], [-3.093, -2.653, -15.34], [-6.908, -1.344, -15.355], [-3.868, 1.308, -15.354], [-3.079, 3.548, -14.556], [-2.283, -0.416, -14.433], [-6.2, 0.901, -14.432], [-5.39, -3.159, -14.436], [-4.618, -0.886, -12.369], [-4.646, 2.524, -12.144], [-1.401, 2.711, -12.145], [-3.188, 5.429, -12.143], [-0.001, -0.001, -12.131], [-3.079, 3.553, -10.466], [-1.511, 0.916, -10.416], [-1.58, 6.228, -10.416], [-6.146, 3.513, -10.416], [-4.612, 0.855, -10.395], [-6.128, -1.755, -10.396], [-3.111, -1.763, -10.396], [-3.069, 1.747, -9.79], [-1.521, 4.465, -9.79], [-4.649, 4.447, -9.789], [-6.165, 1.725, -9.767], [-1.582, -0.853, -9.767], [-6.107, -3.534, -9.767], [-4.618, -0.887, -9.696], [-1.544, 4.443, -7.878], [-3.073, 1.78, -7.878], [-4.615, 4.435, -7.878], [-6.158, 1.768, -7.863], [-1.544, -0.881, -7.864], [-6.144, -3.552, -7.863], [-4.615, -0.888, -7.823], [-4.615, 2.661, -7.255], [-3.081, 5.33, -7.255], [-1.536, 2.667, -7.255], [-6.154, -5.329, -7.247], [-4.61, -2.671, -7.234], [-6.162, -0.002, -7.234], [-3.075, 0.008, -7.234], [-4.612, -2.668, -5.336], [-6.158, -0.001, -5.336], [-3.076, 0.004, -5.336], [-4.614, 2.663, -5.348], [-0.0, -0.0, -5.343], [-1.538, 2.666, -5.348], [-3.078, 5.329, -5.348], [-6.154, -3.553, -4.727], [-1.542, 4.44, -4.726], [-4.615, -0.888, -4.726], [-6.154, 1.777, -4.727], [-1.538, -0.889, -4.727], [-3.076, 1.779, -4.726], [-4.613, 4.438, -4.726], [-6.153, -3.553, -2.831], [-1.538, 4.441, -2.831], [-4.615, -0.888, -2.831], [-6.153, 1.776, -2.831], [-1.538, -0.888, -2.831], [-3.077, 1.776, -2.831], [-4.615, 4.441, -2.831], [-1.538, 0.888, -2.204], [-3.077, 3.553, -2.204], [-6.153, -1.776, -2.204], [-1.538, 6.217, -2.204], [-3.077, -1.776, -2.204], [-4.615, 0.888, -2.204], [-6.153, 3.553, -2.204], [-1.538, 0.888, -0.317], [-3.077, 3.553, -0.317], [-6.153, -1.776, -0.317], [-1.538, 6.217, -0.317], [-3.077, -1.776, -0.317], [-4.615, 0.888, -0.317], [-6.153, 3.553, -0.317], [-4.615, -2.664, 0.314], [-6.153, 0.0, 0.314], [-3.077, 0.0, 0.314], [-4.615, 2.664, 0.314], [0.0, 0.0, 0.314], [-1.538, 2.664, 0.314], [-3.077, 5.329, 0.314], [-4.615, -2.664, 2.206], [-6.153, 0.0, 2.206], [-3.077, 0.0, 2.206], [-4.615, 2.664, 2.206], [0.0, 0.0, 2.206], [-1.538, 2.664, 2.206], [-3.077, 5.329, 2.206], [-1.538, 0.888, 2.831], [-3.077, 3.553, 2.831], [-6.153, -1.776, 2.831], [-1.538, 6.217, 2.831], [-3.077, -1.776, 2.831], [-4.615, 0.888, 2.831], [-6.153, 3.553, 2.831], [-1.538, 0.894, 4.725], [-3.074, 3.558, 4.733], [-6.151, -1.774, 4.723], [-1.532, 6.218, 4.725], [-3.077, -1.777, 4.726], [-4.61, 0.889, 4.732], [-6.154, 3.553, 4.733], [-6.155, -3.545, 5.344], [-1.53, 4.443, 5.346], [-4.615, -0.89, 5.344], [-6.147, 1.775, 5.347], [-1.536, -0.886, 5.325], [-3.074, 1.783, 5.349], [-4.616, 4.441, 5.349], [-1.534, -0.886, 7.207], [-6.157, -3.539, 7.243], [-1.522, 4.446, 7.247], [-4.616, -0.895, 7.245], [-6.144, 1.776, 7.251], [-4.614, 4.442, 7.255], [-3.073, 1.782, 7.255], [-3.073, -0.008, 7.831], [-3.062, 5.338, 7.834], [-0.001, 0.009, 7.824], [-4.611, 2.667, 7.888], [-1.539, 2.678, 7.888], [-6.138, 0.001, 7.889], [-4.619, -2.669, 7.887], [-0.008, 0.026, 9.705], [-3.077, -0.02, 9.72], [-3.045, 5.35, 9.725], [-1.552, 2.691, 9.818], [-6.121, 0.006, 9.821], [-4.623, -2.686, 9.813], [-4.611, 2.671, 9.821], [-1.525, -0.866, 10.275], [-3.077, 1.734, 10.395], [-6.19, 1.808, 10.389], [-4.569, 4.472, 10.388], [-1.528, 4.485, 10.444], [-4.578, -0.914, 10.441], [-6.188, -3.563, 10.438], [-6.81, 1.967, 12.661], [-2.96, 1.105, 12.666], [-4.112, 4.901, 12.655], [-0.477, 1.379, 12.798], [-4.114, -1.091, 12.819], [-1.623, 4.975, 12.825], [-4.637, 2.639, 13.608], [-1.536, -0.856, 14.786], [-4.638, -3.42, 15.035], [-5.513, 0.356, 15.049], [-2.203, 3.039, 15.051], [-3.072, 0.856, 17.1], [-6.157, -1.78, 17.18], [-3.826, 4.921, 17.093], [-6.961, 2.229, 17.096], [-4.6, -3.556, 18.068], [-1.539, -0.873, 18.068], [-5.388, 0.467, 18.076], [-2.327, 3.107, 18.07], [-3.083, 0.891, 20.187], [-6.155, -1.772, 20.206], [-3.844, 4.892, 20.182], [-6.925, 2.227, 20.186], [-3.844, -1.323, 22.126], [-0.771, 1.339, 22.13], [-4.614, 2.676, 22.129], [-1.538, 5.341, 22.131], [-4.633, -3.592, 22.878], [-1.56, -0.934, 22.88], [-5.399, 0.398, 22.878], [-2.326, 3.066, 22.872], [-6.939, 2.182, 24.785], [-3.856, 4.832, 24.818], [-6.185, -1.814, 24.818], [-3.086, 0.859, 24.815]]}}], "notes_on_the_results": {"notes": ["the search could add or remove atoms at the chemical potentials given, as if from a reservoir, and the interface energy includes what that gained; had the two crystals been their only source, with pure elements left over, the same cells would give 1.59 J/m², or less if those elements reacted in turn"]}, "run_times": ["structure search with the learned potential PET-MAD (174 atoms): 985 s on 16 vCPUs (AMD EPYC).", "r²SCAN relaxation in our DFT code (174 atoms): 127 s on 16 vCPUs (AMD EPYC).", "r²SCAN single point in our DFT code (174 atoms): 399 s on 16 vCPUs (AMD EPYC)."]}